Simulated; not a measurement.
{"formula": "Y3Pt4Si2", "space_group": "C2/m", "property": "electric field gradients and quadrupole couplings", "method": {"name": "r²SCAN", "program": "dft", "known_error": "These runs use's own PAW data, which differ from the ground state's."}, "notes": ["The gradients are for atoms at rest. Vzz is the tensor's principal value of largest size. A site's number counts its element's sites in the structure's order.", "Spin–orbit coupling is left out, which can move the gradients at and beside Pt. In our tests it moved some heavy elements' by next to nothing, and Bi's in Bi₂Se₃ by over half."], "caution": "Some of these results are doubtful; see the notes after them.", "structure": {"cell": {"a": 10.348, "b": 4.295, "c": 8.451, "beta": 112.17}, "sites": [["Y", "2a", 0, 0, 0], ["Y", "4i", 0.3639, 0, 0.3091], ["Pt", "4i", 0.0989, 0, 0.4129], ["Pt", "4i", 0.282, 0, 0.9201], ["Si", "4i", 0.3385, 0, 0.6704]], "relaxed_in": "r²SCAN", "starting_structure": "a calculated one from the Alexandria database"}, "values": {"sites": {"Y1": {"Vzz_1e21_V_per_m2": -5.29, "asymmetry": 0.07}, "Y2": {"Vzz_1e21_V_per_m2": 3.24, "asymmetry": 0.23}, "Pt1": {"Vzz_1e21_V_per_m2": 24.8, "asymmetry": 0.66, "Vzz_axis": "towards a neighbouring Si"}, "Pt2": {"Vzz_1e21_V_per_m2": 39.6, "asymmetry": 0.53, "Vzz_axis": "at 86° to its shortest bond (to Si)"}, "Si": {"Vzz_1e21_V_per_m2": 4.68, "asymmetry": 0.38}}}, "ground_state": {"method": "r²SCAN", "program": "dft", "energy_above_hull_meV_per_atom": 32, "magnetic_order": "none"}, "notes_on_the_results": {"notes": ["By Löwdin's projections in the DFT code, Pt1's d orbitals hold 8.99 electrons, and dxy + dx²−y² − (dxz + dyz)/2 − dz² is −0.02, with z along the axis of Vzz; Pt2's d orbitals hold 9.04 electrons, and dxy + dx²−y² − (dxz + dyz)/2 − dz² is −0.09, with z along the axis of Vzz. These counts move charge from anions to cations, so they compare only between sites with like neighbours, and to about 0.03 electron. A positive imbalance makes Vzz more positive, but uneven p orbitals, which aren't counted, often outweigh it.", "The gradient at Pt1 and Pt2 is what is left of large parts that cancel.", "At Y1, Y2 and Si, a coarser mesh of k-points may change the gradient by up to a quarter, or by 0.04 × 10²¹ V/m² where it is small.", "We haven't compared a gradient at Pt1 and Pt2 with measurement, so the known error doesn't cover it."]}, "run_times": {"this_property": ["r²SCAN single point with electric field gradients (9 atoms, 2,304 k-points): 48 s on 16 vCPUs (Intel Xeon).", "r²SCAN single point with electric field gradients on a coarser k-mesh as a check (9 atoms, 1,152 k-points): 2.3 min on 4 vCPUs (Intel Xeon).", "r²SCAN single point (9 atoms, 576 k-points): 14 s on 16 vCPUs (AMD EPYC).", "Together these used 26 vCPU-minutes."]}}